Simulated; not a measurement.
{"title": "The residual resistivity of WSi2 (C11b) with H between the sites, 5.8 for each 100 of all its sites", "composition, at.%": {"W": 31.5, "Si": 63.0, "H": 5.5}, "the perfect crystal": "WSi2 (C11b), I4/mmm (139)", "series": ["The residual resistivity of WSi2 (C11b) with H between the sites", "The residual resistivity of WSi2 (C11b) with defects, about 6 for each 100 of all the crystal's sites", "The residual resistivity of conductors with H between the sites, about 6 for each 100 of all the crystal's sites"], "method": "The Kubo–Greenwood formula, summed by our own script on the levels and velocities of plane-wave PAW DFT in VASP 6.6.1, in r²SCAN, PBEsol and LDA, all on structures that PBEsol relaxed at 400 eV on 2×2×2 k-points. Each method has one self-consistent run on each cell, on 8 other inequivalent k-points, at 400 eV, with a Gaussian smearing of 0.1 eV and the PBE PAW datasets H, Si and W. The runs have no spin, and no moments were tried. A periodic cell conducts perfectly by itself, so each one's conductivity, as a mean over directions, was summed with an added scattering rate η of 0.1 to 0.5 eV (a Lorentzian's half width), and fitted to 1/(ρ + aη) + cη. The result is the cells' mean ρ, and the extrapolation is our own. The atoms are at rest, so it leaves out phonons, as well as grain boundaries, surfaces, spin–orbit coupling and localisation beyond the cell.", "structures found by": "Three supercells of different shapes each had 63 W and 126 Si sites. In each, 11 H atoms were put at random, but at least 2.1 Å apart, on images of one place. That place is the lowest that the learned potential PET-MAD found for a lone one, by relaxing it from 8 holes and points between neighbours. Each cell was shaken and relaxed on PET-MAD, and PBEsol then relaxed its atoms and its cell. The disorder is frozen in, and wasn't annealed. We didn't calculate whether the crystal would hold so much, or would hold it in this form, so a real film may instead have other defects, clusters or a second phase.", "our tests": "We compared about 680 of our results with about 3 defects for each 100 sites, in PBEsol, with the dilute limit by another method and program, which they needn't match exactly. In hosts with ample carriers, about 530 defects with no spin gave a median of 0.99 times that limit, with four fifths between 0.78 and 1.22 times, and all between 0.3 and 2.5. Another 70 weak scatterers, whose limit is under 5 µΩ·cm, gave 0.8 to 2.3 times, and 34 that were run with spin 0.2 to 1.9. In semimetals and other hosts with few carriers, 46 gave 0.1 to 3.3 times. That leaves out the cases that we call unresolved and ten whose guests lay in another place, and no larger amount was compared. The functionals share these errors, so their spread is no bound on them.", "lab check": "This method narrowly passed its lab check on crystals. r²SCAN (or PBEsol, for three with moments) was off by a factor of 1.32 on average, where our limit for passing is 1.35, against the measured residual resistivities of 21 crystals with 2 to 26% of vacancies or solutes. It gave 0.6 to 1.3 times the measured value, but 3.5 times for one nitride whose perfect crystal is unstable. It put in the right order all ten pairs that differ only in amount, and whose measured values differ by over 20%. None had interstitials or exchanged atoms, and none was of NiAl, TiN, Ru, Mo, Rh or Ir.", "doubts": ["Some of these results are doubtful; see the notes after them."], "results": {"r²SCAN": {"the same for the perfect crystal, which should give zero, µΩ·cm": 1.3, "states at the Fermi level, per eV and atom": 0.18, "the perfect crystal's states there": 0.069}}, "the methods' range, as % of their mean": 38, "the resistivity over the number of defects for each 100 of all the sites, µΩ·cm": {"r²SCAN": 2.5}, "each element's rough share of the states at the Fermi level within the atoms' spheres, in r²SCAN, %": {"W": 66, "Si": 34, "H": 0}, "the first cell": {"vectors, Å": [[-11.265, 4.826, 3.92], [6.44, 9.658, 7.842], [1.61, 8.053, -11.769]], "atoms, Å": [["H", -3.22, 11.28, -4.84], ["H", -1.62, 6.43, 0.9], ["H", -1.6, 9.62, -6.94], ["H", -1.59, 12.88, -3.03], ["H", -3.23, 14.49, 0.9], ["H", 0.01, 8.01, -4.83], ["H", -3.19, 8.04, 0.93], ["H", -4.85, 12.88, -6.94], ["H", -3.21, 8.06, 2.96], ["H", -4.88, 9.66, -3.03], ["H", -3.23, 20.93, -0.91], ["Si", 1.61, 8.05, -9.15], ["Si", 1.64, 8.05, -6.56], ["Si", -1.63, 11.25, -9.16], ["Si", -1.59, 11.41, -6.54], ["Si", -1.61, 4.81, -1.32], ["Si", -1.58, 4.67, 1.33], ["Si", 0.03, 6.26, -5.26], ["Si", 0.01, 6.42, -2.61], ["Si", 1.64, 11.26, -9.14], ["Si", 1.65, 11.29, -6.56], ["Si", 1.61, 4.82, -1.3], ["Si", 1.62, 4.83, 1.3], ["Si", -6.47, 12.89, -5.22], ["Si", -6.46, 12.89, -2.62], ["Si", -6.46, 6.43, 2.61], ["Si", -6.46, 6.6, 5.25], ["Si", -4.85, 8.02, -1.31], ["Si", -4.99, 8.06, 1.31], ["Si", -3.22, 9.5, -5.26], ["Si", -3.09, 9.65, -2.57], ["Si", -3.22, 13.05, -5.27], ["Si", -3.36, 12.91, -2.57], ["Si", -3.24, 6.28, 2.6], ["Si", -3.18, 6.47, 5.22], ["Si", -1.58, 8.03, -1.32], ["Si", -1.41, 8.21, 1.37], ["Si", 0.05, 9.79, -5.25], ["Si", 0.03, 9.67, -2.61], ["Si", 0.05, 12.92, -5.24], ["Si", 0.16, 12.89, -2.58], ["Si", 0.05, 6.43, 2.64], ["Si", 0.01, 6.46, 5.22], ["Si", 1.63, 8.05, -1.3], ["Si", 1.64, 8.06, 1.31], ["Si", 3.23, 9.67, -5.23], ["Si", 3.22, 9.67, -2.62], ["Si", 3.23, 12.9, -5.22], ["Si", 3.23, 12.9, -2.62], ["Si", 3.22, 6.45, 2.62], ["Si", 3.21, 6.43, 5.21], ["Si", -8.07, 11.29, -1.29], ["Si", -8.05, 11.26, 1.3], ["Si", -8.07, 8.07, 6.55], ["Si", -6.44, 16.11, -2.62], ["Si", -6.46, 9.68, 2.63], ["Si", -6.45, 9.68, 5.22], ["Si", -4.86, 11.27, -1.28], ["Si", -4.86, 11.29, 1.29], ["Si", -4.82, 8.08, 6.55], ["Si", -3.22, 16.11, -2.63], ["Si", -3.23, 9.84, 2.6], ["Si", -3.21, 9.68, 5.23], ["Si", -1.58, 11.28, -1.28], ["Si", -1.57, 11.3, 1.29], ["Si", -1.59, 8.07, 6.54], ["Si", 0.01, 16.11, -2.63], ["Si", 0.06, 9.72, 2.65], ["Si", 0.01, 9.67, 5.23], ["Si", 1.65, 11.26, -1.29], ["Si", 1.63, 11.28, 1.3], ["Si", 1.61, 8.06, 6.54], ["Si", 3.23, 16.11, -2.63], ["Si", 3.23, 9.67, 2.62], ["Si", 3.21, 9.69, 5.21], ["Si", 4.82, 11.3, -1.28], ["Si", 4.83, 11.27, 1.3], ["Si", 4.68, 8.05, 6.5], ["Si", 6.44, 16.09, -2.62], ["Si", -6.46, 12.86, 2.64], ["Si", -6.44, 12.89, 5.23], ["Si", -4.86, 14.52, -1.3], ["Si", -4.98, 14.49, 1.34], ["Si", -4.83, 17.71, -1.31], ["Si", -4.83, 17.71, 1.3], ["Si", -4.83, 11.27, 6.54], ["Si", -4.83, 11.25, 9.12], ["Si", -3.22, 12.87, 2.63], ["Si", -3.22, 12.88, 5.22], ["Si", -1.59, 14.52, -1.31], ["Si", -1.47, 14.49, 1.33], ["Si", -1.61, 17.7, -1.32], ["Si", -1.61, 17.7, 1.29], ["Si", -1.61, 11.27, 6.54], ["Si", -1.6, 11.24, 9.12], ["Si", 0.02, 12.87, 2.63], ["Si", 0.0, 12.88, 5.22], ["Si", 1.63, 14.52, -1.3], ["Si", 1.62, 14.48, 1.3], ["Si", 1.62, 17.7, -1.32], ["Si", 1.59, 17.67, 1.28], ["Si", 1.61, 11.27, 6.54], ["Si", 1.61, 11.26, 9.13], ["Si", 3.23, 12.87, 2.62], ["Si", 3.22, 12.88, 5.22], ["Si", 4.84, 14.49, -1.3], ["Si", 4.81, 14.46, 1.28], ["Si", 4.84, 17.69, -1.32], ["Si", -1.6, 7.87, -6.53], ["Si", 4.83, 11.27, 6.54], ["Si", -1.6, 1.6, 1.29], ["Si", 6.44, 12.86, 2.62], ["Si", 0.0, 3.21, -2.63], ["Si", -4.83, 14.48, 6.54], ["Si", -4.83, 14.5, 9.12], ["Si", -3.23, 16.11, 2.63], ["Si", -3.22, 16.08, 5.22], ["Si", -3.08, 12.86, 10.41], ["Si", -8.05, 11.26, -6.54], ["Si", -1.62, 14.47, 6.53], ["Si", -8.05, 4.84, 1.28], ["Si", 0.01, 16.1, 2.63], ["Si", -0.01, 16.07, 5.22], ["Si", -6.44, 3.2, 2.6], ["Si", -4.87, 11.12, -6.53], ["Si", -4.84, 4.81, -1.31], ["Si", -4.86, 4.8, 1.28], ["Si", -3.24, 6.4, -5.22], ["Si", -3.22, 6.42, -2.63], ["Si", -3.22, 19.3, 2.61], ["Si", -9.64, 9.63, -2.64], ["Si", -9.66, 6.44, 2.61], ["Si", -9.66, 6.44, 5.22], ["Si", -8.07, 8.01, -1.29], ["Si", -8.06, 8.04, 1.3], ["Si", -6.49, 9.62, -5.23], ["Si", -6.6, 9.65, -2.58], ["W", -11.26, 4.84, 3.93], ["W", -3.22, 3.22, 0.0], ["W", -1.61, 4.83, -3.92], ["W", 0.01, 6.43, -7.84], ["W", 0.01, 3.22, 0.0], ["W", -9.65, 9.65, 0.0], ["W", -8.06, 4.82, 3.91], ["W", -6.44, 6.43, 0.0], ["W", -4.83, 8.04, -3.93], ["W", -3.23, 9.65, -7.84], ["W", -4.83, 4.83, 3.92], ["W", -3.24, 6.41, -0.02], ["W", -1.62, 8.04, -3.92], ["W", 0.01, 9.67, -7.84], ["W", -1.6, 4.83, 3.91], ["W", 0.01, 6.45, 0.0], ["W", 1.62, 8.05, -3.92], ["W", 3.22, 9.66, -7.84], ["W", 1.61, 4.83, 3.92], ["W", 3.21, 6.44, 0.0], ["W", -8.04, 11.26, -3.93], ["W", -8.05, 8.05, 3.91], ["W", -6.45, 9.66, -0.01], ["W", -4.85, 11.28, -3.94], ["W", -4.84, 8.05, 3.91], ["W", -3.21, 9.67, 0.0], ["W", -1.58, 11.26, -3.94], ["W", -1.59, 8.06, 3.91], ["W", 0.02, 9.68, -0.01], ["W", 1.62, 11.28, -3.92], ["W", 1.61, 8.06, 3.92], ["W", 3.22, 9.66, 0.0], ["W", 4.82, 11.28, -3.92], ["W", 4.82, 8.05, 3.93], ["W", -6.45, 12.88, -0.01], ["W", -4.84, 14.5, -3.93], ["W", -6.44, 9.66, 7.84], ["W", -4.84, 11.27, 3.92], ["W", -3.22, 12.86, -0.02], ["W", -1.6, 14.5, -3.94], ["W", -3.21, 9.65, 7.84], ["W", -1.6, 11.27, 3.92], ["W", 0.01, 12.89, -0.01], ["W", 1.62, 14.5, -3.93], ["W", 0.01, 9.66, 7.84], ["W", 1.62, 11.28, 3.92], ["W", 3.22, 12.89, 0.0], ["W", 4.83, 14.49, -3.93], ["W", 3.22, 9.66, 7.84], ["W", 4.83, 11.27, 3.92], ["W", -4.82, 17.7, 3.92], ["W", -4.83, 14.48, 3.91], ["W", -3.22, 16.11, -0.02], ["W", -3.22, 12.87, 7.84], ["W", -1.61, 14.48, 3.91], ["W", 0.0, 16.1, -0.01], ["W", 0.0, 12.87, 7.84], ["W", 1.61, 14.49, 3.92], ["W", 3.22, 16.1, -0.01], ["W", -3.21, 19.3, 0.0], ["W", -3.22, 16.09, 7.84], ["W", -1.61, 17.69, 3.92], ["W", 0.0, 19.31, -0.01]]}, "notes_on_the_results": {"doubts": ["In r²SCAN the cells differ so much that the value is over 15% unsure.", "In r²SCAN, PBEsol and LDA a higher range of η moves the value by over 20%.", "The perfect crystal should give zero, but gives 1.2 µΩ·cm in PBEsol and 1.2 µΩ·cm in LDA, as the fit can take low transitions between a crystal's own bands for scattering. This value may be too high by about as much.", "The perfect crystal has few or slow carriers, which so few k-points sample poorly, so with few or weak defects the value may be off severalfold.", "The methods differ by over 30%."]}, "run_times": ["relaxations with the learned potential PET-MAD, and not DFT, 5 runs (55 to 200 atoms): 39 to 63 s each on 4 vCPUs (AMD EPYC).", "PBEsol relaxation, in VASP, 4 runs (189 to 200 atoms): 219 to 986 s each on 32 vCPUs (AMD EPYC).", "r²SCAN single point with optical matrix elements, in VASP, 6 runs (189 to 200 atoms): 702 to 1,597 s each on 32 vCPUs (AMD EPYC, Intel Xeon).", "PBEsol single point with optical matrix elements, in VASP, 6 runs (189 to 200 atoms): 388 to 949 s each on 32 vCPUs (AMD EPYC, Intel Xeon).", "LDA single point with optical matrix elements, in VASP, 6 runs (189 to 200 atoms): 510 to 1,692 s each on 32 vCPUs (AMD EPYC, Intel Xeon)."]}